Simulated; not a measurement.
{"formula": "CsCu2AuS2", "space_group": "C2/m", "property": "spin–orbit splittings at the band edges", "method": {"name": "r²SCAN with spin–orbit coupling", "program": "dft", "known_error": "In our tests on 11 semiconductors with no atom heavier than tellurium, r²SCAN's split-off energies were typically 5% under the measured ones (in Carrier and Wei, arXiv:cond-mat/0403409), while its gaps are usually too narrow, and its spin splittings have had only one test against measurement (Sakano et al., arXiv:1205.3005)."}, "notes": ["The bands, and so the gap, were made self-consistent with spin–orbit coupling, with no atom moved.", "The crystal has an inversion, which with time reversal keeps every level twofold, so no band's spins are split.", "Coordinates of k are in the reciprocal axes of the conventional cell.", "The remaining notes are on the crystal's structure and ground state.", "r²SCAN+rVV10 puts Cu's and Ag's filled d levels too high, so such a compound's gap is typically 0.6 to 1.1 eV too narrow, and can close."], "values": {"r²SCAN_gap_without_the_coupling_eV": 1.56, "r²SCAN_gap_with_the_coupling_eV": 1.5, "valence_top_at": "zone-boundary point k = (0, 0, 0.5)", "conduction_bottom_at": "zone-boundary point k = (0.5, 0.5, 0)", "valence_spin_splitting_meV": 0, "valence_spin_splitting_coefficient_α_eV_Å": 0, "conduction_spin_splitting_meV": 0, "conduction_spin_splitting_coefficient_α_eV_Å": 0}, "structure": {"cell": {"a": 9.903, "b": 5.308, "c": 6.088, "beta": 89.97}, "sites": [["Cs", "2a", 0, 0, 0], ["Cu", "4f", 0.25, 0.25, 0.5], ["Au", "2d", 0, 0.5, 0.5], ["S", "4i", 0.3213, 0, 0.7539]], "relaxed_in": "r²SCAN+rVV10", "starting_structure": "a calculated one from the Open Quantum Materials Database"}, "ground_state": {"method": "r²SCAN+rVV10", "program": "dft", "energy_above_hull_meV_per_atom": 29, "magnetic_order": "none"}, "notes_on_the_results": {"notes": ["Without the coupling, neither edge is a threefold level that lies clear of the other bands, so no split-off energy is given."]}, "run_times": {"this_property": ["r²SCAN single point, 2 runs (6 atoms): 6 s (60 k-points) and 11 s (240 k-points) on 4 vCPUs (Intel Xeon).", "r²SCAN single point with band energies, 3 runs (6 atoms, 60 k-points): from 6 s (bands at 10 k-points) to 15 s (bands at 113 k-points) on 4 vCPUs (Intel Xeon), summing to 29 s.", "r²SCAN+SOC single point with band energies (6 atoms, 60 k-points, with a search for the band edges over many further k-points): 27 s on 16 vCPUs (Intel Xeon).", "Together these used 10 vCPU-minutes."]}}